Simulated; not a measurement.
{"formula": "TlInGeF6", "space_group": "P3m1", "property": "Bader charges", "method": {"name": "r²SCAN, with Bader's analysis of the density", "program": "our DFT code", "known_error": "In our tests on over 100 crystals, our DFT code's and VASP's mean charges of an element differed by 0.01 e in the median, and by about 0.3 e at most, in perchlorates, where our DFT code's match a calculation with all the electrons."}, "notes": ["A Bader charge is not an oxidation state: in a salt it's usually smaller, and in an alloy it also counts how the atoms share the space.", "Our own script averages the atoms' charges, and gives any maximum of the density on a bond between two like atoms of a non-metal or metalloid to those atoms.", "The values leave out spin–orbit coupling.", "The remaining notes are on the crystal's structure and ground state.", "Without spin–orbit coupling, the gap in r²SCAN of a halide of Tl or Pb is typically about 10% too narrow.", "With spin–orbit coupling a gap in r²SCAN is usually too narrow, so it needn't be nearer the real one than the gap without."], "values": {"mean_charges_e": {"Tl": 0.91, "In": 0.97, "Ge": 2.78, "F": -0.78}, "mean_basin_volumes_Å3": {"Tl": 27.6, "In": 26.3, "Ge": 5.5, "F": 14.2}}, "structure": {"cell": {"a": 5.834, "c": 4.905}, "sites": [["Tl", "1a", 0, 0, 0], ["In", "1b", "1/3", "2/3", 0.4226], ["Ge", "1c", "2/3", "1/3", 0.6698], ["F", "3d", 0.5185, 0.4815, 0.8759], ["F", "3d", 0.8143, 0.1857, 0.4608]], "relaxed_in": "r²SCAN", "starting_structure": "a calculated one from the Alexandria database"}, "ground_state": {"method": "r²SCAN", "program": "our DFT code", "energy_above_hull_meV_per_atom": 81, "magnetic_order": "none"}, "run_times": {"this_property": ["Our DFT code, r²SCAN single point with Bader charges (9 atoms, 384 k-points): 29 s on 4 vCPUs (Intel Xeon)."]}}